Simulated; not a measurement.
{"formula": "SrIn2N2", "space_group": "P6_3/mmc", "property": "refractive index and optical absorption", "method": {"name": "r²SCAN by independent particles, moved to HSE06's gap, without excitons, local fields, phonons or spin–orbit coupling", "program": "dft", "known_error": "In our tests on 54 crystals with direct gaps over 1.2 eV, it missed the refractive index measured below the gap by 3% on average, while Abbe numbers were about a quarter too high, and absorption near the edge was often only half the measured."}, "notes": ["The onsets share the error of HSE06's gap. In our tests on 150 semiconductors to which it gave 1 to 4 eV, HSE06 missed the measured gap by 0.3 eV on average, and was up to about 1 eV too narrow in ionic ones."], "caution": "Some of these results are doubtful; see the notes after them.", "structure": {"cell": {"a": 3.51, "c": 16.485}, "sites": [["Sr", "2a", 0, 0, 0], ["In", "4f", "1/3", "2/3", 0.1652], ["N", "4f", "1/3", "2/3", 0.6019]], "relaxed_in": "r²SCAN", "starting_structure": "a guess, made by putting other elements into another crystal's structure, and relaxing or resizing it with learned potentials"}, "values": {"refractive_index_at_long_wavelengths": 2.8, "electronic_permittivity": 7.85, "refractive_index_at_589_nm": 3.01, "refractive_index_at_589_nm_by_polarisation": {"across c": 3.0, "along c": 3.04}, "birefringence_at_long_wavelengths": 0.269, "birefringence_at_589_nm": 0.036, "abbe_number": null, "onset_of_direct_absorption_at_1_per_μm_eV": 1.15, "onset_above_band_gap_eV": 0.04, "onset_of_direct_absorption_at_10_per_μm_eV": 2.8, "direct_absorption_at_589_nm_per_μm": 6.0, "efficiency_of_an_ideal_solar_cell_0.5_μm_thick_by_direct_absorption_percent": 30.3}, "ground_state": {"method": "r²SCAN", "program": "dft", "energy_above_hull_meV_per_atom": 0, "magnetic_order": "none"}, "notes_on_the_results": {"notes": ["Every transition is moved up by 0.48 eV, which makes the least direct gap 1.11 eV, as in HSE06. That is also its band gap.", "The transition across r²SCAN's least direct gap, at Γ, is allowed: its Kane energy 2|p|²/m is 2.93 eV, as a mean over polarisations (0.00 across c and 8.8 along c).", "Some polarisation reaches 1 per μm at 1.11 eV, and at 1.78 eV all of them do, a spread of 0.67 eV. By axis, it is first reached at 1.78 eV across c and 1.11 eV along c.", "Up to 8 eV, the mean ε₂, smoothed by 0.1 eV, has peaks of 12 at 4.3 eV and 11 at 5.5 eV.", "Light of 589 nm lies above the direct gap, so the index there is the real part of a complex one, which we haven't tested and which can change fast with the wavelength. The mean index rises by 0.0432 from 656 to 486 nm, for an Abbe number of 46.5, which doesn't count, since the crystal absorbs at or near those wavelengths.", "Sunlight (AM1.5G) offers 44.1 mA/cm² above the band gap of 1.11 eV, of which a film 500 nm thick on a mirror, with no reflection at its front, absorbs 40.5. With only the radiative loss of a perfect absorber with that gap, a film's efficiency would be 30.3%.", "The remaining notes are on the crystal's structure and ground state.", "At its size, the gap in r²SCAN is typically 20 to 40% too narrow, by our tests, and can be under half the real one."]}, "run_times": {"this_property": ["HSE06 single point (10 atoms, 128 k-points): 14 s on 16 vCPUs (AMD EPYC).", "r²SCAN single point with independent-particle optics, 2 runs (10 atoms, 300 k-points): 11 s (1 k-point for the optics, 25 empty bands) and 5.2 min (46 empty bands, k·p interpolation between the k-points) on 4 vCPUs (AMD EPYC).", "Together these used 25 vCPU-minutes."]}}